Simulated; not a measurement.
{"formula": "YHf2Zn9", "space_group": "R-3m", "property": "magnetic moments under pressure", "method": {"name": "r²SCAN, from cells of slightly less and more volume with the shape and atoms relaxed, at 0 K", "program": "dft", "known_error": "In our tests of r²SCAN on three strongly magnetic metals, the net moment's fall with pressure was within 12% of the measured one in two of them, but three times too small in YFe₂, and in 29 crystals whose d ln m/d ln V was 1 or more, another meta-GGA found no magnetic order in half, and typically differed by a factor of two in the rest."}, "notes": ["The values leave out spin–orbit coupling.", "The remaining notes are on the crystal's structure and ground state.", "r²SCAN can give a metal moments that are too large, or that the real one lacks, and can choose the wrong order."], "values": {"log_moment_slope_with_log_volume": -0.01, "hydrostatic_bulk_modulus_GPa": 107}, "structure": {"cell": {"a": 5.207, "c": 24.908}, "sites": [["Y", "3a", 0, 0, 0], ["Hf", "6c", 0, 0, 0.1446], ["Zn", "3b", 0, 0, 0.5], ["Zn", "6c", 0, 0, 0.3352], ["Zn", "18h", 0.1631, 0.8369, 0.2481]], "relaxed_in": "r²SCAN", "starting_structure": "a calculated one from the Alexandria database"}, "ground_state": {"method": "r²SCAN", "program": "dft", "energy_above_hull_meV_per_atom": 0, "magnetic_order": "ferromagnetic"}, "notes_on_the_results": {"notes": ["With 2% less and more volume (steps of 0.02 in ln V), and the shape and atoms relaxed, in the same magnetic order, the pressure changes by +2.23 and −2.04 GPa, which is a bulk modulus of 107 GPa. Each 1% of volume changes a by 0.33% and c by 0.33%.", "The integral of the spin density's size, which is 0.16 μB per atom, changes by +0.08% when squeezed and by +0.04% when stretched, so d ln m/d ln V is −0.01. The net moment changes by +0.007 and −0.005 μB per formula unit."]}, "run_times": {"this_property": ["r²SCAN relaxation in a fixed cell, 7 runs (12 atoms, 500 k-points, spin-polarised): from 19 s (2 steps) to 37 s (4 steps) on 16 vCPUs (AMD EPYC), summing to 3.0 min."]}}